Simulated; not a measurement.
{"formula": "Ba8In8O19", "space_group": "Cm", "property": "surface energy and band edges", "of": {"face": "(0 2 1)", "terminations": ["O, with O at 0.17 Å and In at 1.06 Å beneath it as cut", "3 O, with O at 0.25 Å beneath it as cut"]}, "method": {"name": "r²SCAN on a slab", "program": "dft"}, "notes": ["The cut parts a slightly buckled plane of atoms, and a face that ends in the whole plane can have very different values.", "The cut breaks 13.7 Ba–O (2.64 to 3.19 Å), 5.9 In–O (2.04 to 2.35 Å) and 1.0 In–In (3.03 Å) bonds per nm², for the two new faces together.", "The slab's two sides differ, so its energy and stress are their means, and any pair of numbers is in the order of the terminations.", "The slab is bare and stoichiometric. A learned potential (PET-OMat) chose its cut.", "The remaining notes are on the crystal's structure and ground state.", "The gap of an oxide of Zn, Cd, In or tetravalent Sn in r²SCAN is often half the real one."], "caution": "Some of these results are doubtful; see the notes after them.", "structure": {"cell": {"a": 8.632, "b": 16.593, "c": 8.498, "beta": 91.66}, "sites": [["Ba", "4b", 0, 0.1372, 0], ["Ba", "4b", -0.0008, 0.36, 0.5024], ["Ba", "4b", 0.0183, 0.3614, 0.9884], ["Ba", "4b", 0.0235, 0.1454, 0.4871], ["In", "2a", 0.2398, 0, 0.7801], ["In", "2a", 0.3007, 0, 0.2261], ["In", "2a", 0.7503, 0, 0.3308], ["In", "2a", 0.8013, 0, 0.6852], ["In", "4b", 0.2585, 0.2526, 0.2419], ["In", "4b", 0.2576, 0.2527, 0.7441], ["O", "2a", 0.0053, 0, 0.8278], ["O", "2a", 0.365, 0, 0.9926], ["O", "2a", 0.5077, 0, 0.3554], ["O", "4b", 0.0074, 0.2412, 0.7469], ["O", "4b", 0.008, 0.2595, 0.2471], ["O", "4b", 0.2162, 0.1133, 0.2605], ["O", "4b", 0.2198, 0.3883, 0.7602], ["O", "4b", 0.2604, 0.2583, 0.4926], ["O", "4b", 0.2619, 0.243, 0.9933], ["O", "4b", 0.275, 0.1144, 0.702], ["O", "4b", 0.2832, 0.39, 0.2181]], "relaxed_in": "r²SCAN", "starting_structure": "a calculated one from the Materials Project", "slab": {"atoms": 105, "thickness_A": 17.8, "surface_cell": {"a": 8.63, "b": 12.55, "gamma": 108.9}}}, "values": {"mean_surface_energy_J_per_m2": null, "ionisation_energy_eV": null, "electron_affinity_eV": null}, "ground_state": {"method": "r²SCAN", "program": "dft", "energy_above_hull_meV_per_atom": 15, "magnetic_order": "none"}, "notes_on_the_results": {"notes": ["As cut, the slab has an electric field inside, from a polar cut or from charge that passes between its sides, and it wasn't relaxed. Another termination of this face needn't have one. Such a field tilts a slab's levels, and makes its energy depend on its thickness. So its figures are unreliable, and none is given as a value."], "on_the_method": {"known_error": "None applies, since it gives no value."}}, "run_times": {"this_property": ["The learned potential PET-OMat, first guess at the structure, which DFT may not use (35 atoms): 10 s on 4 vCPUs (AMD EPYC).", "The learned potential PET-OMat, screening and relaxations of candidate slabs, 5 runs: from 75 s (at most 128 atoms, 1 face) to 5.3 min (at most 128 atoms, 12 faces) on 16 vCPUs, summing to 16 min.", "r²SCAN single point, 22 runs: from 13 s (35 atoms, 3×3×3 k-mesh) to 10 min (105 atoms, 42 k-points, cell with vacuum) on 16 vCPUs, summing to 58 min.", "r²SCAN single point, 3 runs: from 20 s (35 atoms, 3×3×3 k-mesh) to 42 s (70 atoms, 9 k-points, cell with vacuum) on 16 vCPUs (AMD EPYC), summing to 86 s.", "r²SCAN single point (35 atoms, 336 k-points): 9 s on one H100 GPU.", "r²SCAN relaxation in a fixed cell (70 atoms, 4 k-points, cell with vacuum, 6 steps): 37 s on 16 vCPUs (AMD EPYC).", "r²SCAN relaxation in a fixed cell, 3 runs (4 k-points, cell with vacuum): from 42 s (70 atoms, 6 steps) to 1.9 min (105 atoms, 7 steps) on 16 vCPUs (AMD EPYC), summing to 4.0 min.", "r²SCAN single point with band energies, 3 runs: from 16 s (35 atoms, 3×3×3 k-mesh, bands at 1 k-point) to 3.6 min (105 atoms, 9 k-points, bands at 20 k-points, cell with vacuum) on 16 vCPUs (AMD EPYC), summing to 7.2 min.", "r²SCAN single point with band energies (35 atoms, 20 k-points, bands at 1 k-point): 34 s on 4 vCPUs (AMD EPYC).", "HSE06 single point with band energies (35 atoms, 3×3×3 k-mesh, bands at 3 k-points): 50 s on 32 vCPUs (Intel Xeon).", "HSE06 single point, 2 runs (70 atoms, 4 k-points, cell with vacuum): 1.8 to 2.4 min each on 16 vCPUs.", "Together these used 25 vCPU-hours and 9 s of an H100.", "These runs were for 7 cuts of its faces together."]}}